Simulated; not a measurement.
{"formula": "Ba4Rh3NbO12", "space_group": "R-3m", "property": "dilute substitutional solute", "of": {"solute": "Co"}, "method": {"name": "r²SCAN supercell, relaxed in a fixed cell and corrected for its strain", "program": "dft", "known_error": "In pure non-magnetic metals, plain r²SCAN missed 22 measured heats of solution by 0.13 eV on average and up to 0.5, 32 changes of volume by 0.6 Å³ and up to 3.8, with transition metals' the worst, and 18 bindings with a vacancy by 0.07 eV and up to 0.2, and all three heats at saturation were 0.3 to 0.7 eV too high; no compound was checked."}, "notes": ["An element's sites are numbered in the order in which the structure lists them."], "values": {"replaces": "Rh", "site": ["Rh", "3a", 0, 0, 0], "heat_of_solution_from_its_element_eV": -2.6, "chemical_potential_of_the_replaced_atom_for_that_heat_from_its_element_eV": -1.62, "heat_of_solution_at_saturation_eV": -0.21, "change_of_volume_Å3_per_solute_atom": -2.3, "solute_moment_μB": 0.8}, "structure": {"cell": {"a": 5.776, "c": 28.353}, "sites": [["Ba", "6c", 0, 0, 0.2137], ["Ba", "6c", 0, 0, 0.3709], ["Rh", "3a", 0, 0, 0], ["Rh", "6c", 0, 0, 0.087], ["Nb", "3b", 0, 0, 0.5], ["O", "18h", 0.1584, 0.8416, 0.9565], ["O", "18h", 0.1636, 0.8364, 0.5398]], "relaxed_in": "r²SCAN", "starting_structure": "a guess, made by putting other elements into another crystal's structure, and relaxing or resizing it with learned potentials"}, "ground_state": {"method": "r²SCAN", "program": "dft", "energy_above_hull_meV_per_atom": 0, "magnetic_order": "none"}, "notes_on_the_results": {"notes": ["One atom of Co took the place of one of Rh or Nb or Ba or O in a supercell of 60 atoms that repeats every 10.0 Å, and the atoms were relaxed in the fixed cell. Each of seven unlike sites was calculated.", "Its heat of solution on Rh1 is −2.60 eV, counted from ferromagnetic fcc Co (space group Fm-3m, lower in r²SCAN than its usual form), so dissolving it gives off heat. That is for the growth of the host that favours the solute most, with a chemical potential, counted from the element at 0 K, of −1.62 eV for Rh, in equilibrium with O₂ gas at 1000 K and 1 bar, solid Ba₆Nb₂O₁₁ (structure by analogy) and solid Ba₅Rh₂O₉ (structure by analogy). The heat would be −2.07 eV on Rh2, −1.28 eV on Nb, 1.36 eV on Ba2, 1.51 eV on Ba1, 2.76 eV on O1 and 3.93 eV on O2, in the growth that favours each. So those differences needn't be site preferences. The Co prefers the site of Rh1 to that of Nb by 1.42 eV where the host is grown poorest in Rh, the site of Rh1 to that of Nb by 1.25 eV where it is poorest in Nb, and the site of Rh1 to that of Nb by 1.44 eV where it is poorest in Ba or O. At saturation the heat on Rh1 is −0.21 eV, with chemical potentials, counted from the elements at 0 K, of −0.96 eV for Co and −0.18 eV for Rh, in equilibrium with solid Ba₂RhNbO₆ (structure by analogy) and solid BaCoO₃ from the Materials Project. That heat depends on how stable solid Ba₂RhNbO₆ really is, for which only a predicted structure was used. With little or no cost even then, it may dissolve far beyond the dilute limit, or form a compound that isn't listed. r²SCAN puts the magnetic metal Co too low in energy beside many of its compounds, so a heat that is counted from it may be some tenths of an eV too high, above all where the solute loses its moment.", "With the Co on Rh1, relaxing moves the nearest atoms: 6 O by 0.11 Å inwards. The Co stays on the site, and as nearest neighbours has 6 O at 1.90 Å. By the cell's stress and the host's bulk modulus, each atom of Co would shrink the crystal by 2.3 Å³, or 17% of a mean atom's volume. The Co has a moment of 0.76 μB. A real solute's may fluctuate or be screened, which this calculation can't show, and its size and heat depend on it. The cell has a net moment of 1.98 μB, along the solute's. The host's largest moments, up to 0.28 μB, are on 2 Rh at 2.5 Å from the solute's site.", "On Rh2 the Co would change the volume by −4.0 Å³, has next to no moment, and has 6 O at 1.91 to 1.97 Å. On Nb it would change the volume by −3.3 Å³, has a moment of 2.86 μB, and has 6 O at 2.02 Å. On Ba2 it would change the volume by +5.9 Å³, ends 1.27 Å off the site, has a moment of 2.44 μB, and has 4 O at 2.04 Å. On O1 it would change the volume by +8.8 Å³, ends 1.00 Å off the site, has a moment of 2.12 μB, and has 2 O at 1.96 Å.", "With the Co on Ba1 or O2, a check fails. It changes the moments of atoms over 5.0 Å away by up to 0.4 μB, so the supercell has left the crystal's magnetic state. That bears only on a much dearer site's figure.", "No site between the atoms was calculated. Each cell was relaxed again after the Co had been pushed 0.3 Å off its place, so that no symmetry could hold it. That gained no more than 0.02 eV. A lower form may still have been missed. Zero-point motion and the entropy of vibrations are left out.", "The remaining notes are on the crystal's structure and ground state.", "The ground state's Fermi level lies about 0.3 eV below a gap of about 1.6 eV, with 2 holes between them for every 20 atoms."]}, "run_times": {"this_property": ["Choice of a supercell: 5 s on 16 vCPUs (Intel Xeon).", "r²SCAN single point, 19 runs: from 28 s (20 atoms, 576 k-points) to 20 min (60 atoms, 192 k-points, spin-polarised) on 16 vCPUs (Intel Xeon), summing to 95 min.", "r²SCAN relaxation in a fixed cell, 29 runs (60 atoms, 3×3×3 k-mesh): from 30 s (4 steps) to 14 min (spin-polarised, 18 steps) on 16 vCPUs (Intel Xeon), summing to 90 min.", "Together these used 49 vCPU-hours.", "Its runs, timed or not, include those on the perfect crystal, but not any shared ones behind its elements' energies and its competing phases."]}}